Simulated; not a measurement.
{"formula": "NaBiWTeO8", "space_group": "I-4", "property": "spin–orbit splittings at the band edges", "method": {"name": "r²SCAN with spin–orbit coupling", "program": "dft", "known_error": "In our tests on 11 semiconductors with no atom heavier than tellurium, r²SCAN's split-off energies were typically 5% under the measured ones (in Carrier and Wei, arXiv:cond-mat/0403409), while its gaps are usually too narrow, and its spin splittings have had only one test against measurement (Sakano et al., arXiv:1205.3005)."}, "notes": ["The bands, and so the gap, were made self-consistent with spin–orbit coupling, with no atom moved.", "Coordinates of k are in the reciprocal axes of the conventional cell.", "The remaining notes are on the crystal's structure and ground state.", "With spin–orbit coupling a gap in r²SCAN is usually too narrow, so it needn't be nearer the real one than the gap without."], "structure": {"cell": {"a": 5.3, "c": 11.414}, "sites": [["Na", "2a", 0, 0, 0], ["Bi", "2c", 0, 0.5, 0.25], ["W", "2b", 0, 0, 0.5], ["Te", "2d", 0, 0.5, 0.75], ["O", "8g", 0.1501, 0.238, 0.413], ["O", "8g", 0.1637, 0.742, 0.8355]], "relaxed_in": "r²SCAN", "starting_structure": "a calculated one from the Open Quantum Materials Database"}, "values": {"r²SCAN_gap_without_the_coupling_eV": 3.42, "r²SCAN_gap_with_the_coupling_eV": 3.11, "valence_top_at": "zone-boundary point k = (0.5, 0.5, 0.5)", "conduction_bottom_at": "near k = (0.34, 0.21, 0.03)", "valence_spin_splitting_meV": 72, "conduction_spin_splitting_meV": 390}, "ground_state": {"method": "r²SCAN", "program": "dft", "energy_above_hull_meV_per_atom": 36, "magnetic_order": "none"}, "notes_on_the_results": {"notes": ["Without the coupling, neither edge is a threefold level that lies clear of the other bands, so no split-off energy is given.", "Spins at the valence edge: the band's two branches lie 72 meV apart, with their spins along [0 0 1]. The edge is a valley away from the k-points at which time reversal makes them meet, so it has no linear coefficient. Of such points the band comes nearest to the edge at the zone-boundary point k = (0.5, 0, 0.5), 15 meV lower, near which its branches part by 2αk, with α of 0.12 eV Å roughly along [1 3 0] and next to nothing across it.", "Spins at the conduction edge: the band's two branches lie 387 meV apart. The edge is a valley away from the k-points at which time reversal makes them meet, so it has no linear coefficient. Of such points the band comes nearest to the edge at the zone-boundary point k = (0.5, 0, 0.5), 117 meV higher, near which its branches part by 2αk, with α of 0.89 eV Å roughly along [1 −2 0], 0.21 roughly along [1 1 −3], and next to nothing at right angles to both.", "The remaining notes are on the crystal's structure and ground state.", "Without spin–orbit coupling, a wide gap in r²SCAN of an oxide of Bi is typically within about 10% of the measured edge of absorption."]}, "run_times": {"this_property": ["r²SCAN+SOC single point with band energies (12 atoms, 75 k-points, with a search for the band edges over many further k-points): 43 s on 16 vCPUs (Intel Xeon)."]}}